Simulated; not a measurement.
{"formula": "ZnSb2O(PO4)2", "space_group": "P2_12_12_1", "property": "relaxed structure and formation energy", "method": {"name": "r²SCAN", "program": "dft", "known_error": "On oxides and halides in our tests, it missed measured formation enthalpies by 0.07 eV per atom and volumes by 1% on average. Its competing phases and elements may have used any of our builds. Put on one zero, their energies agreed within 0.13 meV per atom in nine of ten, but about one magnetic run in fifty ended in another state."}, "notes": ["The values with spin–orbit coupling rest on a further run, with no atom moved. All the others leave it out.", "The hull is built from a list of measured and predicted phases of these elements, in the same method. Most of those were relaxed by a learned potential and then loosely by DFT, which in a few left the potential's cell as it was.", "A label such as Sb1 counts that element's sites, in the structure's order.", "The gap in r²SCAN is typically 20 to 30% too narrow, by our tests."], "caution": "Some of these results are doubtful; see the notes after them.", "structure": {"cell": {"a": 6.509, "b": 6.843, "c": 18.479}, "sites": [["Zn", "4a", 0.0952, 0.0378, 0.0228], ["Sb", "4a", 0.0327, 0.6833, 0.1482], ["Sb", "4a", -0.0768, 0.455, 0.8318], ["P", "4a", 0.1161, 0.49, -0.0034], ["P", "4a", 0.0262, 0.9312, 0.8417], ["O", "4a", 0.0757, 0.7093, 0.8331], ["O", "4a", 0.1138, 0.3189, 0.0486], ["O", "4a", 0.1088, 0.6845, 0.0437], ["O", "4a", 0.0898, 0.0037, 0.9152], ["O", "4a", -0.1429, 0.4483, 0.3485], ["O", "4a", 0.2075, 0.4579, 0.6753], ["O", "4a", 0.0851, -0.0059, 0.5492], ["O", "4a", 0.3591, -0.0376, 0.2808], ["O", "4a", 0.3023, 0.5034, 0.9475]], "relaxed_in": "r²SCAN", "before_relaxation": {"source": "a calculated one from the Materials Project", "space_group": "P2_12_12_1", "cell": {"a": 6.292, "b": 7.503, "c": 18.084}, "sites": [["Zn", "4a", 0.0579, 0.0695, 0.0052], ["Sb", "4a", 0.0519, 0.696, 0.1945], ["Sb", "4a", 0.1101, 0.5182, 0.8547], ["P", "4a", 0.0519, 0.4786, 0.0268], ["P", "4a", 0.0701, 0.9714, 0.8308], ["O", "4a", 0.004, 0.7747, 0.8578], ["O", "4a", 0.0598, 0.2938, 0.0618], ["O", "4a", 0.0648, 0.6269, 0.0869], ["O", "4a", 0.0801, 0.0929, 0.8966], ["O", "4a", 0.0903, 0.421, 0.3332], ["O", "4a", 0.0932, 0.5365, 0.7264], ["O", "4a", 0.1435, 0.0125, 0.5239], ["O", "4a", 0.2117, 0.0441, 0.2889], ["O", "4a", 0.2496, 0.5104, 0.9732]]}}, "values": {"formation_energy_eV_per_atom": -1.942, "energy_above_hull_meV_per_atom": 43, "cohesive_energy_eV_per_atom": 4.72, "band_gap_eV": 4.24, "gap_is_direct": true, "least_direct_gap_eV": 4.24, "density_g_per_cm3": 4.15, "volume_Å3_per_atom": 14.7, "magnetic_order": "none", "formation_energy_with_spin_orbit_eV_per_atom": -1.936, "band_gap_with_spin_orbit_eV": 4.18, "least_direct_gap_with_spin_orbit_eV": 4.18, "dimensions_of_bonding": 3, "is_polar": false, "nearest_neighbours_Å": {"P–O": 1.5, "Sb–O": 1.95, "Zn–O": 1.99}, "neighbours": {"Zn": "6 O (4 at 1.99 to 2.15 and 2 at 2.45 to 2.48 Å) [ZnO₆ octahedron, uneven bonds, angles 66 to 111°]", "Sb1": "3 O (1 at 1.95, 1 at 1.99 and 1 at 2.01 Å) [SbO₃ trigonal pyramid]", "Sb2": "4 O at 1.96 to 2.22 Å [SbO₄, all to one side, with angles of 77 to 155°]", "P1 and P2": "4 O at 1.50 to 1.59 Å", "O1, O6 and O8": "1 P at 1.54 to 1.56 Å and 1 Sb at 2.00 to 2.20 Å (P–O–Sb 119 to 138°)", "O2, O4 and O9": "1 P at 1.50 to 1.52 Å and 1 Zn at 1.99 to 2.00 Å (P–O–Zn 126 to 160°)", "O3": "1 P at 1.59 Å, 1 Sb at 1.99 Å (P–O–Sb 122°) and 1 Zn at 2.45 Å", "O5": "2 Sb at 1.95 and 1.96 Å (131° apart) and 1 Zn at 2.48 Å", "O7": "1 P at 1.56 Å, 1 Zn at 2.15 Å and 1 Sb at 2.22 Å"}, "shortest_distances_of_other_pairs_Å": {"Zn–Sb": 3.38, "Sb–Sb": 3.57}, "lowest_mixture_of_other_formulas": [{"formula": "SbPO4", "space_group": "P2_1/m", "share_of_atoms": 0.571, "formation_energy_eV_per_atom": -2.025, "structure_is_from": "the Materials Project"}, {"formula": "Zn3(PO4)2", "space_group": "C2/c", "share_of_atoms": 0.309, "formation_energy_eV_per_atom": -2.133, "structure_is_from": "the Materials Project"}, {"formula": "Sb2O3", "space_group": "Fd-3m", "share_of_atoms": 0.119, "formation_energy_eV_per_atom": -1.406, "structure_is_from": "the Materials Project"}], "energy_above_that_mixture_meV_per_atom": 43}, "notes_on_the_results": {"notes": ["DFT reaches this structure both by itself and after a learned potential has taken the relaxation's first steps. No distortion of lower symmetry was looked for, except any that an order of spins or orbitals brings, so the crystal may be unstable against one.", "The crystal's relaxation moved far from the starting structure.", "Through its 6 O, Zn shares edges with 2 Sb, and corners with 5 P. Through its 3 O, Sb1 shares an edge with 1 Zn, and corners with 1 Sb (Sb–O–Sb 131°) and 2 P. Through its 4 O, Sb2 shares an edge with 1 Zn, and corners with 1 Sb (Sb–O–Sb 131°) and 3 P. Through its 4 O, P1 shares corners with 4 Zn and 2 Sb. Through its 4 O, P2 shares corners with 1 Zn and 3 Sb.", "The formation energy is relative to hcp Zn, rhombohedral Sb, black P (measured enthalpies usually start from red P or else from white P, which lies higher) and O₂ molecules.", "No moments survive from a start with parallel spins.", "The band gap is direct, at a point near k = (0.44, 0.42, 0). Here k is in the reciprocal axes of the conventional cell."]}, "run_times": {"relaxation_and_ground_state": ["The learned potential PET-MAD, first guess at the structure, which DFT may not use (56 atoms): 23 s on 4 vCPUs (Intel Xeon).", "r²SCAN single point, 3 runs (56 atoms): from 14 s to 47 s (both of those: 12 k-points, spin-polarised) on 16 vCPUs, summing to 80 s.", "r²SCAN single point (56 atoms, 12 k-points): 30 s on 4 vCPUs (AMD EPYC).", "r²SCAN relaxation, 3 runs (56 atoms): from 19 s (8 k-points, 12 steps) to 25 s (12 k-points, 8 steps) on 16 vCPUs, summing to 63 s.", "r²SCAN single point with band energies, 4 runs (56 atoms, 12 k-points): from 52 s (bands at 20 k-points) to 80 s (bands at 33 k-points) on 16 vCPUs (Intel Xeon), summing to 4.4 min.", "r²SCAN+SOC single point with band energies (56 atoms, 12 k-points, bands at 15 k-points): 3.4 min on 16 vCPUs (Intel Xeon).", "Together these used 2.8 vCPU-hours."]}}